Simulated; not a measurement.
{"material": "amorphous SiO₂/largely crystalline HfO₂ with an oxide layer of 75% Mo and 25% Pb", "family": "dipole layers between amorphous silica and largely crystalline hafnia", "design": {"dopant": "Mo", "codopant": "Pb", "share": 25}, "added_cations_1e14_per_cm2": {"Mo": 5.44, "Pb": 1.81}, "method": "Learned potentials made this structure. NEP89 quenched the two films, and PET-MAD relaxed them, and then, with every mass set to 25 u, melted the middle of the stack at 5000 K, held it at 3200 K for 4.5 ps, cooled it to 1400 K in 9 ps and then to 100 K, and relaxed it. r²SCAN at 500 eV (PAW, Γ point, dipole correction) then relaxed it for up to 12 steps, towards 0.12 eV/Å. Atoms tagged 0 stayed where the potentials put them, and those tagged 2 moved as one body. The undoped stacks' and crystalline oxides' values were calculated beforehand in the DFT code, with the same PAW files. A threshold shift is the vacuum step of a blank, which is the same stack with a layer of HfO₂, less this stack's.", "check_against_measurements": "This method missed its check: for six elements, differences between mean shifts were 0.32 V off, where 0.25 was allowed and predicting no change gives 0.44. That supports a large change's direction, and not its size. The other quantities are unchecked. No measured shift was compared for Mo. No measured shift was compared for Pb.", "limits": "There is no silicon channel, gate metal or fixed charge, and the layer was put at the interface by hand. The potentials have no explicit long-range electrostatics. PET-MAD's energies favour large dipoles more than r²SCAN's do, so it probably exaggerates differences between layers. The slab's free faces can set its gap. The melt's height is fixed by an assumed volume for each oxide, which the added thickness mostly repeats.", "note": "This is one small glass. Its step scatters from glass to glass by 0.6 to 1.2 V, depending on the layer, so only the mean of many is a prediction. A state's shares are as the DFT code divides it among the atoms, and another division would give other shares.", "zero_of_the_shifts": "The blank only adds HfO₂ to HfO₂, which should shift nothing, yet its vacuum step lies 0.26 ± 0.05 V from that of the stack with no layer, for an unknown cause. So the zero of these shifts is unsure by about that much, and those from the blank were mostly more negative than the measured ones.", "threshold_shift_of_all_cells_V": {"mean": -0.467, "standard_error": 0.072, "cells": 124, "mean_from_the_stack_with_no_layer": -0.209}, "r2SCAN": {"vacuum_step_hafnia_less_silica_eV": -1.331, "slab_gap_eV": 2.294, "highest_filled_state_shares": {"O": 0.96, "Si": 0.0, "Hf": 0.04, "Mo": 0.0, "Pb": 0.0}, "lowest_empty_state_shares": {"O": 0.37, "Si": 0.01, "Hf": 0.02, "Mo": 0.59, "Pb": 0.0}, "threshold_shift_V": 0.036, "largest_force_left_eV_per_angstrom": 0.094, "dopants": {"Mo": {"effective_coordination_number": 3.96, "oxygen_bond_angstrom": 1.78, "share_of_its_oxygens_on_Si": 0.28, "share_of_its_oxygens_on_Hf": 0.48}, "Pb": {"effective_coordination_number": 2.97, "oxygen_bond_angstrom": 2.319, "share_of_its_oxygens_on_Si": 0.14, "share_of_its_oxygens_on_Hf": 0.57}}, "Si_O_Si_bridges": 44, "oxygens_on_one_Si": 9, "O_O_bonds": 0}, "structure_from_the_learned_potentials": {"cell_angstrom": [10.5, 10.5, 31.0], "elements": "O O Si O O O O Si O O O Si O O O Si O Si Si O O O O O O O Si O Si Si O O O Si O O Si O Si O Si O O O O Si O O Si O Si O O O O Si O O Si O O Si Si O O Si Si O Si Si O O O O Hf O O O O O O O O O Hf Hf O Hf Hf O O Hf O Hf O O O Hf O Hf Hf O O O O O O Hf Hf O O O Hf Hf O O Hf O Hf O O Hf O O O Hf O O O O Hf Hf O Hf O O O Hf O O O O Hf Hf O O O Mo Mo O O O O O Mo O Mo O O Mo O Pb O O Mo O O O O O Pb O", "tags": "1000100110000110010010110010011010101111100110011111001110000100111100112212111222122212111221121121212122212211121212112222122111122211211121211111111111111111111111111111", "positions_angstrom": [[6.455, 9.027, 10.092], [10.329, 9.98, 5.666], [3.38, 1.358, 6.37], [6.757, 5.049, 8.563], [0.606, 9.476, 10.276], [6.169, 8.656, 5.866], [4.841, 9.188, 8.049], [6.094, 9.254, 13.021], [5.087, 5.46, 13.244], [3.032, 5.545, 5.441], [8.821, 7.913, 5.742], [7.364, 7.682, 6.41], [7.902, 3.769, 6.594], [8.617, 7.477, 10.394], [3.657, 1.752, 10.725], [0.332, 0.782, 6.485], [10.494, 8.426, 7.775], [4.386, 2.001, 9.3], [10.331, 9.633, 8.864], [9.469, 2.91, 8.591], [8.925, 4.877, 10.274], [4.723, 3.605, 9.191], [5.336, 5.848, 10.631], [5.647, 0.947, 9.262], [10.488, 4.592, 6.886], [1.016, 7.548, 5.476], [10.016, 3.808, 9.801], [3.54, 8.05, 6.104], [9.413, 3.357, 7.03], [5.878, 6.305, 12.091], [7.744, 1.38, 11.416], [0.295, 0.471, 8.088], [10.32, 2.698, 10.953], [10.304, 8.426, 6.144], [8.998, 7.489, 14.65], [1.853, 0.997, 6.049], [0.775, 9.902, 11.822], [7.469, 6.016, 12.188], [3.733, 0.392, 11.718], [5.231, 10.446, 12.429], [9.268, 1.807, 11.837], [9.912, 2.078, 6.162], [6.963, 6.157, 6.106], [6.605, 3.639, 10.977], [0.875, 4.589, 9.374], [3.625, 4.202, 6.208], [1.872, 6.428, 7.607], [2.27, 10.235, 12.158], [7.812, 8.49, 9.431], [3.951, 9.793, 10.435], [5.876, 4.531, 9.831], [10.176, 0.562, 12.299], [3.558, 1.579, 7.976], [3.666, 2.724, 5.518], [4.82, 4.586, 15.8], [5.213, 9.867, 9.46], [5.578, 7.845, 12.445], [4.324, 0.111, 5.902], [2.386, 6.914, 6.123], [5.187, 4.408, 6.575], [7.48, 7.823, 8.009], [8.834, 6.146, 11.3], [4.714, 9.126, 6.447], [2.556, 3.998, 7.431], [6.071, 9.245, 14.667], [7.073, 2.708, 12.208], [5.221, 5.788, 14.822], [3.533, 1.46, 13.122], [6.7, 4.818, 6.952], [1.29, 4.928, 7.843], [2.015, 1.873, 20.526], [8.764, 9.78, 9.216], [6.388, 5.758, 25.494], [1.138, 8.512, 23.734], [7.386, 2.058, 18.466], [1.13, 5.784, 23.542], [9.384, 10.045, 15.286], [2.894, 9.741, 21.841], [2.051, 2.97, 17.812], [4.642, 8.514, 23.722], [4.64, 0.538, 23.537], [6.388, 0.508, 25.49], [7.293, 3.909, 16.886], [2.886, 5.759, 25.488], [9.891, 9.632, 24.031], [8.136, 1.795, 25.127], [8.483, 6.39, 20.391], [8.137, 7.044, 25.124], [4.441, 8.789, 20.487], [2.689, 4.433, 21.891], [9.76, 4.374, 21.898], [4.638, 1.796, 25.121], [4.637, 3.262, 23.732], [5.346, 4.709, 17.804], [4.533, 0.489, 20.016], [9.888, 8.196, 25.559], [6.518, 5.231, 19.376], [5.3, 1.299, 21.633], [6.386, 8.199, 25.546], [3.626, 2.296, 19.127], [4.638, 7.048, 25.116], [0.785, 9.245, 17.005], [6.386, 2.949, 25.555], [3.851, 4.535, 19.095], [1.134, 3.259, 23.731], [9.885, 5.754, 25.494], [8.144, 8.508, 23.734], [9.085, 10.067, 17.573], [9.883, 4.378, 24.024], [9.884, 2.947, 25.552], [6.321, 4.574, 21.905], [9.332, 4.798, 14.731], [8.013, 4.502, 20.803], [2.884, 4.38, 24.024], [10.36, 1.305, 17.986], [2.891, 8.198, 25.545], [4.489, 5.035, 21.097], [9.891, 0.506, 25.503], [1.158, 0.272, 21.448], [4.122, 6.953, 20.981], [2.885, 2.948, 25.551], [2.891, 9.631, 24.02], [8.143, 0.533, 23.546], [4.639, 5.784, 23.539], [0.64, 4.202, 19.602], [1.136, 1.795, 25.123], [2.892, 0.507, 25.488], [3.121, 8.462, 18.894], [6.166, 8.417, 19.704], [7.074, 2.097, 20.998], [8.375, 0.54, 21.361], [6.388, 4.38, 24.026], [8.134, 3.255, 23.731], [1.135, 7.046, 25.123], [9.901, 9.63, 21.832], [6.002, 2.711, 13.396], [8.135, 5.783, 23.542], [0.968, 3.463, 21.388], [8.736, 6.291, 17.247], [4.448, 2.899, 20.881], [1.133, 0.537, 23.542], [9.145, 8.452, 18.886], [6.394, 9.631, 24.02], [7.441, 7.258, 18.813], [0.912, 9.852, 19.647], [10.127, 1.713, 21.487], [8.638, 2.977, 12.85], [0.315, 3.062, 18.151], [9.224, 8.977, 13.919], [0.252, 8.758, 12.894], [10.119, 3.947, 16.873], [4.565, 7.208, 15.239], [4.649, 9.425, 17.009], [7.85, 0.997, 16.948], [4.188, 2.682, 14.221], [8.712, 3.347, 19.215], [5.718, 8.373, 16.28], [6.857, 6.014, 15.085], [2.929, 3.879, 14.143], [8.23, 5.179, 16.004], [5.799, 6.77, 17.446], [0.475, 4.389, 13.219], [7.754, 9.358, 12.847], [8.231, 0.373, 19.366], [1.977, 9.67, 18.221], [10.142, 6.129, 12.196], [4.175, 1.916, 15.73], [6.471, 10.084, 21.866], [7.38, 8.729, 17.043], [2.824, 0.652, 17.931], [10.368, 7.513, 20.584], [5.447, 2.635, 18.249]]}, "structure_after_r2SCAN": {"cell_angstrom": [10.5, 10.5, 31.0], "elements": "O O Si O O O O Si O O O Si O O O Si O Si Si O O O O O O O Si O Si Si O O O Si O O Si O Si O Si O O O O Si O O Si O Si O O O O Si O O Si O O Si Si O O Si Si O Si Si O O O O Hf O O O O O O O O O Hf Hf O Hf Hf O O Hf O Hf O O O Hf O Hf Hf O O O O O O Hf Hf O O O Hf Hf O O Hf O Hf O O Hf O O O Hf O O O O Hf Hf O Hf O O O Hf O O O O Hf Hf O O O Mo Mo O O O O O Mo O Mo O O Mo O Pb O O Mo O O O O O Pb O", "tags": "1000100110000110010010110010011010101111100110011111001110000100111100112212111222122212111221121121212122212211121212112222122111122211211121211111111111111111111111111111", "positions_angstrom": [[6.453, 9.034, 10.093], [10.329, 9.98, 5.666], [3.38, 1.358, 6.37], [6.757, 5.049, 8.563], [0.568, 9.494, 10.301], [6.169, 8.656, 5.866], [4.841, 9.188, 8.049], [6.088, 9.315, 13.053], [5.164, 5.467, 13.253], [3.032, 5.545, 5.441], [8.821, 7.913, 5.742], [7.364, 7.682, 6.41], [7.902, 3.769, 6.594], [8.627, 7.509, 10.392], [3.631, 1.757, 10.711], [0.332, 0.782, 6.485], [10.494, 8.426, 7.775], [4.38, 2.004, 9.297], [10.331, 9.633, 8.864], [9.469, 2.91, 8.591], [8.931, 4.903, 10.26], [4.723, 3.605, 9.191], [5.371, 5.882, 10.639], [5.639, 0.949, 9.276], [10.488, 4.592, 6.886], [1.016, 7.548, 5.476], [10.012, 3.821, 9.796], [3.54, 8.05, 6.104], [9.413, 3.357, 7.03], [5.935, 6.331, 12.098], [7.745, 1.434, 11.421], [0.295, 0.471, 8.088], [10.307, 2.734, 10.97], [10.304, 8.426, 6.144], [8.841, 7.599, 14.598], [1.853, 0.997, 6.049], [0.744, 9.926, 11.847], [7.521, 6.03, 12.19], [3.705, 0.403, 11.706], [5.187, 10.465, 12.437], [9.258, 1.857, 11.863], [9.912, 2.078, 6.162], [6.963, 6.157, 6.106], [6.591, 3.671, 11.0], [0.878, 4.589, 9.372], [3.625, 4.202, 6.208], [1.872, 6.428, 7.607], [2.248, 10.249, 12.165], [7.811, 8.508, 9.423], [3.941, 9.796, 10.434], [5.872, 4.546, 9.834], [10.165, 0.611, 12.332], [3.558, 1.579, 7.976], [3.666, 2.724, 5.518], [4.784, 4.618, 15.824], [5.208, 9.867, 9.462], [5.667, 7.872, 12.479], [4.324, 0.111, 5.902], [2.386, 6.914, 6.123], [5.187, 4.408, 6.575], [7.48, 7.823, 8.009], [8.873, 6.175, 11.286], [4.714, 9.126, 6.447], [2.556, 3.998, 7.431], [6.009, 9.325, 14.695], [7.066, 2.745, 12.229], [5.298, 5.766, 14.838], [3.507, 1.505, 13.1], [6.7, 4.818, 6.952], [1.29, 4.928, 7.843], [1.798, 2.04, 20.623], [8.758, 9.796, 9.188], [6.155, 5.948, 25.59], [0.904, 8.702, 23.829], [7.236, 2.162, 18.407], [0.896, 5.975, 23.638], [9.39, 10.085, 15.392], [2.697, 9.95, 21.968], [1.84, 3.124, 17.946], [4.408, 8.704, 23.817], [4.407, 0.729, 23.632], [6.155, 0.698, 25.585], [7.212, 3.908, 16.992], [2.652, 5.95, 25.584], [9.657, 9.822, 24.127], [7.903, 1.985, 25.222], [8.342, 6.491, 20.479], [7.903, 7.234, 25.219], [4.51, 9.016, 20.7], [2.462, 4.633, 21.981], [9.539, 4.52, 21.995], [4.404, 1.987, 25.216], [4.403, 3.453, 23.827], [5.262, 4.804, 17.849], [4.372, 0.681, 20.144], [9.654, 8.387, 25.654], [6.484, 5.304, 19.365], [5.091, 1.53, 21.767], [6.152, 8.39, 25.641], [3.452, 2.451, 19.224], [4.404, 7.239, 25.211], [0.781, 9.266, 17.162], [6.152, 3.139, 25.651], [3.758, 4.711, 19.154], [0.9, 3.45, 23.826], [9.652, 5.945, 25.59], [7.91, 8.699, 23.829], [8.988, 10.14, 17.661], [9.65, 4.569, 24.119], [9.651, 3.137, 25.647], [6.098, 4.767, 21.968], [9.492, 4.995, 14.849], [7.804, 4.594, 20.882], [2.651, 4.57, 24.119], [10.238, 1.368, 18.176], [2.658, 8.389, 25.64], [4.261, 5.232, 21.193], [9.658, 0.697, 25.598], [0.974, 0.409, 21.535], [4.058, 7.17, 21.097], [2.652, 3.138, 25.646], [2.657, 9.822, 24.115], [7.91, 0.723, 23.641], [4.406, 5.974, 23.634], [0.433, 4.347, 19.712], [0.903, 1.986, 25.218], [2.659, 0.698, 25.583], [3.125, 8.685, 19.082], [6.086, 8.522, 19.719], [6.89, 2.272, 21.212], [8.195, 0.713, 21.425], [6.154, 4.571, 24.121], [7.901, 3.446, 23.827], [0.901, 7.236, 25.218], [9.683, 9.792, 21.924], [5.982, 2.708, 13.405], [7.902, 5.974, 23.637], [0.752, 3.618, 21.504], [8.648, 6.342, 17.292], [4.215, 3.083, 20.991], [0.9, 0.727, 23.637], [9.034, 8.541, 18.963], [6.161, 9.822, 24.116], [7.349, 7.33, 18.86], [0.806, 9.95, 19.766], [9.908, 1.858, 21.56], [8.626, 3.018, 12.892], [0.11, 3.134, 18.324], [9.194, 9.098, 13.961], [0.217, 8.804, 12.933], [9.852, 3.88, 16.969], [4.667, 7.209, 15.201], [4.496, 9.435, 16.983], [7.772, 1.052, 16.959], [4.157, 2.715, 14.206], [8.574, 3.361, 19.336], [5.651, 8.44, 16.299], [6.925, 5.859, 15.131], [2.918, 3.932, 14.113], [8.305, 5.122, 16.11], [5.728, 6.84, 17.467], [0.503, 4.439, 13.225], [7.73, 9.544, 12.904], [8.036, 0.5, 19.438], [1.932, 9.793, 18.372], [10.195, 6.157, 12.161], [4.108, 1.958, 15.718], [6.149, 10.183, 21.931], [7.296, 8.819, 17.094], [2.699, 0.822, 18.034], [10.221, 7.624, 20.731], [5.28, 2.729, 18.327]]}, "run_times": ["melt and quench of 2 cells with the learned potential PET-MAD, 64 runs (172 atoms): 2,298 to 9,386 s each on 4 vCPUs (AMD EPYC, Intel Xeon).", "r²SCAN relaxation, 128 runs (172 atoms): 112 to 1,208 s each on 16 vCPUs (AMD EPYC, Intel Xeon).", "HSE06 single point, 4 runs (172 atoms): 526 to 946 s each on 16 vCPUs (AMD EPYC, Intel Xeon)."]}